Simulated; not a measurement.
{"property": "how strain changes a point defect's energies", "host": "θ-phase CuAl2", "formula": "CuAl2", "defect": "Zn on a site of Al", "symbol": "Zn_Al", "method": "Plane-wave PAW DFT, in a supercell of 96 sites with 6×6×6 k-points, Methfessel–Paxton smearing of 0.2 eV and the defect's own symmetry, at 0 K and without vibrations, dispersion or spin–orbit coupling. It started on that site and was rattled and relaxed, and no other site was searched. PBEsol relaxed the atoms to 0.005 eV/Å without strain, and to 0.01 at each strain of the series. r²SCAN and RPBE each moved the atoms again, without strain. Each method has its own lattice and elastic constants, and its cutoff's middle is 390 eV in PBEsol, 450 eV in r²SCAN and 390 eV in RPBE. Each relaxed cell was searched for lower electronic states of that symmetry. A strained one starts from the unstrained structure and magnetic order, so another form may come lower under strain. Dipoles come from the stress less the perfect supercell's, averaged over the defect's own symmetry.", "known_error": "On about 4×4×4 k-points the main method (PBEsol, or RPBE in Fe, Co and Ni) missed 63 measured volumes of solutes and vacancies in elemental metals by just over 25% of their mean size on average, with every clear sign right, which narrowly fails a mark that was set beforehand. It was worst in iron and for both vacancies that were checked, whose contractions came out about twice the measured ones. No compound was checked. The series' departures from straight lines depend on the k-mesh, and are unsure.", "definitions": "Strain and stress are positive in tension. The conventional cell's a lies along x and its b in the plane of x and y, and tensors are listed as xx, yy, zz, yz, xz and xy. The elastic dipole is minus the formation energy's slope in the strain, with the atoms' chemical potentials fixed. The relaxation volume is that energy's slope in the pressure, where 1 Å³ is 6.24 meV/GPa. It's the crystal's change of volume at a fixed number of sites. An atom's listed neighbours are only its nearest, and may leave out bonds that are over about a tenth longer. Under biaxial strain the crystal is a film on the named plane with a free face, and under uniaxial stress a bar along the named direction with free sides, both by linear elasticity.", "notes": ["In this host the slopes under biaxial strain or uniaxial stress may depend on the k-mesh. In three of eight repeats on a finer k-mesh in non-cubic metals, a single defect's slope under biaxial strain or uniaxial stress moved by 12 to 17%, while its volume held."], "host_crystal": {"space_group": "I4/mcm", "a_b_c_Å": {"PBEsol": [5.999, 5.999, 4.818], "r²SCAN": [6.001, 6.001, 4.8], "RPBE": [6.107, 6.107, 4.913]}, "volume_per_atom_Å3": {"PBEsol": 14.45, "r²SCAN": 14.4, "RPBE": 15.27}, "bulk_modulus_GPa": {"PBEsol": 109, "r²SCAN": 114, "RPBE": 94}, "elastic_constants_in_PBEsol_GPa": {"C11": 186, "C12": 78, "C13": 65, "C33": 194, "C44": 33, "C66": 54}}, "structure_in_PBEsol": {"point_group_within_0.04_Å": "mm2", "in_words": "One Zn has 4 Cu at 2.57 Å and 3 Al at 2.68 to 2.82 Å, and lies on a site of Al, which in the perfect crystal has 5 neighbours at a mean 2.59 Å.", "nearest_atoms_Å": ["Zn 0.00 0.00 0.00", "Cu -0.98 2.05 1.20", "Cu -0.98 2.05 -1.20", "Cu 2.05 -0.98 -1.20", "Cu 2.05 -0.98 1.20", "Al -1.90 -1.90 0.00", "Al 1.07 1.07 2.39", "Al 1.07 1.07 -2.39"]}, "Bader_charges_and_volumes_in_PBEsol": "Zn -0.12 e and 15.4 Å³; the perfect host's Al +0.90 e and 11.9 Å³; the perfect host's Cu -1.81 e and 19.5 Å³", "elastic_dipole_eV": {"PBEsol": [-0.2, -0.2, -1.9, 0.0, 0.0, -0.4], "r²SCAN": [0.1, 0.1, -2.0, 0.0, 0.0, -0.4], "RPBE": [0.4, 0.4, -1.0, 0.0, 0.0, -0.4]}, "relaxation_volume_Å3": {"PBEsol": -1.2, "r²SCAN": -0.9, "RPBE": -0.2}, "slopes_of_the_formation_energy": {"meV_per_%_of_biaxial_strain": {"(0 0 1)": {"PBEsol": -8, "r²SCAN": -15, "RPBE": -15}}, "meV_per_%_of_strain_under_uniaxial_stress": {"[1 0 0]": {"PBEsol": -3, "r²SCAN": -5, "RPBE": -5}}}, "agreement_of_the_methods": "Each of the defect's volumes and slopes has 3 methods. Of the 2 that aren't close to zero, they agree on every sign, and their range is a median 65% of the largest size.", "series_in_PBEsol": {"hydrostatic_pressure": {"volume_change_%": [-1.5, 0.0, 1.5], "pressure_GPa": [1.69, 0.0, -1.58], "defect": {"change_in_formation_energy_meV": [-12, 0, 11], "mean_distance_from_Zn_to_its_4_nearest_Cu_Å": [2.557, 2.569, 2.582]}}, "biaxial_strain_on_(0 0 1)": {"strain_%": [-2.0, -1.0, 0.0, 1.0, 2.0], "stress_GPa": [-4.53, -2.26, 0.0, 2.13, 4.16], "volume_change_per_unit_strain": 1.33, "defect": {"change_in_formation_energy_meV": [4, 5, 0, -10, -25], "mean_distance_from_Zn_to_its_4_nearest_Cu_Å": [2.527, 2.551, 2.569, 2.587, 2.608]}}, "uniaxial_stress_along_[1 0 0]": {"strain_%": [-1.0, 0.0, 1.0], "stress_GPa": [-1.43, 0.0, 1.45], "volume_change_per_unit_strain": 0.44, "defect": {"change_in_formation_energy_meV": [2, 0, -4], "mean_distance_from_Zn_to_its_4_nearest_Cu_Å": [2.563, 2.569, 2.575]}}}, "run_times": ["PBEsol relaxation, in the DFT code (96 atoms): 14 s on 32 vCPUs (AMD EPYC).", "PBEsol relaxation and search for lower states of the perfect supercell, in the DFT code (96 atoms): 37 s on 32 vCPUs (AMD EPYC).", "PBEsol relaxation and search for lower states, in the DFT code (96 atoms): 408 s on 32 vCPUs (Intel Xeon).", "PBEsol relaxations and searches for lower states under strain of the perfect supercell, in the DFT code, 3 runs (96 atoms): 70 to 139 s each on 32 vCPUs (AMD EPYC).", "PBEsol relaxations and searches for lower states under strain, in the DFT code, 3 runs (96 atoms): 275 to 758 s each on 32 vCPUs (AMD EPYC, Intel Xeon).", "r²SCAN relaxation and search for lower states of the perfect supercell, in the DFT code (96 atoms): 51 s on 32 vCPUs (AMD EPYC).", "r²SCAN relaxation and search for lower states, in the DFT code (96 atoms): 277 s on 32 vCPUs (AMD EPYC).", "RPBE relaxation and search for lower states of the perfect supercell, in the DFT code (96 atoms): 33 s on 32 vCPUs (AMD EPYC).", "RPBE relaxation and search for lower states, in the DFT code (96 atoms): 706 s on 32 vCPUs (Intel Xeon)."]}